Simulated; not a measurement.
{"formula": "Y7In3C2", "space_group": "Cmmm", "property": "optical response and colour of a metal", "method": {"name": "r²SCAN", "program": "dft", "known_error": "In our tests on 21 metals, its reflectance near 633 nm missed the measured one by 4 percentage points in the median, but by 19 to 28 in copper, TiN and AuAl₂, and in an earlier test by 38 in VN."}, "notes": ["The spectrum is that of independent particles, without local fields or spin–orbit coupling. The free electrons' damping isn't calculated, but taken as 0.1 eV. The transitions between bands are smeared by 0.1 eV, and their lifetimes, which would smooth peaks and dips, are left out.", "A reflectance is a flat surface's at normal incidence, and the colour is that of its mirror reflection in daylight. They and ε are means over polarisations. The film is free-standing and has that mean ε, and the sunlight is AM1.5G. The sphere is far smaller than the wavelength, and a value for a range is a mean over photon energy.", "The lowest plasmon is taken as the first energy at which ε₁ rises through zero with an ε₂ under 2, or under 5 if that zero is sharp. The strongest peak of energy loss can lie far higher. Over 8 eV ε₁ often grazes zero, so the plasmon can be many eV wide, and another zero could have counted. Its energy hasn't been tested against measurement."], "values": {"unscreened_plasma_energy_of_free_electrons_eV": 1.59, "least_unscreened_plasma_energy_over_polarisations_eV": 1.49, "polarisation_of_plasmon_and_onset": "along c", "lowest_plasmon_eV": 13.15, "interband_onset_eV": null, "reflectance_percent": {"450 nm": 52, "550 nm": 49, "633 nm": 50, "650 nm": 50}, "permittivity_at_633_nm": {"ε1": 8.4, "ε2": 21}, "interband_ε2": {"0.5 eV": 16, "0.75 eV": 14, "1 eV": 16, "1.25 eV": 18, "1.5 eV": 19, "2 eV": 21, "3 eV": 13, "5 eV": 7.4}, "colour_CIELAB": {"L*": 76, "a*": 2, "b*": -2, "C*": 3}, "sunlight_absorbed_by_an_opaque_piece_percent": 52, "daylight_through_a_10_nm_film_percent": 23, "width_of_hyperbolic_range_eV": 0.0, "absorption_of_a_small_sphere_in_water_um2_per_um3": {"400 to 700 nm": 14, "700 to 1350 nm": 4.1}, "mean_interband_ε2_from_800_to_2500_nm": 16}, "structure": {"cell": {"a": 4.936, "b": 24.179, "c": 4.881}, "sites": [["Y", "2a", 0, 0, 0], ["Y", "4i", 0, 0.2006, 0], ["Y", "4i", 0, 0.3975, 0], ["Y", "4j", 0, 0.0987, 0.5], ["In", "2c", 0.5, 0, 0.5], ["In", "4j", 0, 0.3022, 0.5], ["C", "4i", 0, 0.1029, 0]], "relaxed_in": "r²SCAN", "starting_structure": "a calculated one, made by putting other elements into a structure from the Materials Project or the Crystallography Open Database and relaxing it with the learned potential PET-OMat"}, "ground_state": {"method": "r²SCAN", "program": "dft", "energy_above_hull_meV_per_atom": 44, "magnetic_order": "none"}, "notes_on_the_results": {"notes": ["The free electrons' plasma energy is 1.59 eV (1.5 along a, 1.6 along b and 1.7 along c). The plasmon is given for light polarised along c, where the crystal conducts best. That polarisation's ε₁ first rises through zero at 0.42 eV, but with an ε₂ of 24 that is too damped to count as a plasmon. The lowest zero that is sharp, or has little loss, is the plasmon at 13.15 eV.", "Up to 8 eV, the mean ε₂ of the transitions between bands has a local peak of 21 at 2.0 eV. For light polarised along c, the ε₂ of the transitions between bands is already over 1 at 0.3 eV, the lowest energy that is looked at, so no onset is given. A clear window, in which it stays under 1 just above the plasmon, is looked for only where the plasmon lies under 5 eV.", "At 633 nm, depending on the polarisation, it reflects 49% along a, 54% along b and 47% along c, a contrast of 8 points by the unrounded values.", "The absorption of a small sphere of it in water has no strong, clear peak between 0.5 and 5 eV, but rises to 63 μm² per μm³ by 5 eV. The sphere's plasmon needs ε₁ near −3.5 and a small ε₂.", "From 3.34 eV to 4.26 eV, ε₁ is negative for one polarisation and positive for another, and that is the widest of several such stretches. But to count as hyperbolic it has to be larger in size than ε₂ in both, and no such range is 0.05 eV wide. Within that stretch it comes nearest at 3.75 eV, where ε is −2.0 + 9.4i along a, −1.6 + 8.8i along b and 2.1 + 10i along c."]}, "run_times": {"this_property": ["r²SCAN single point with independent-particle optics (12 atoms, 243 k-points, 180 bands, k·p interpolation between the k-points): 77 s on 4 vCPUs (AMD EPYC)."]}}